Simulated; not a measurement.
{"material": "amorphous SiO₂/largely crystalline HfO₂ with an oxide layer of 50% Yb and 50% Zr, at 3.6×10¹⁴ cations/cm²", "family": "thinner and thicker dipole layers between amorphous silica and largely crystalline hafnia", "design": {"dopant": "Zr", "codopant": "Yb", "share": 50, "cations": 4}, "added_cations_1e14_per_cm2": {"Yb": 1.81, "Zr": 1.81}, "method": "Learned potentials made this structure. NEP89 quenched the two films, and PET-MAD relaxed them, and then, with every mass set to 25 u, melted the middle of the stack at 5000 K, held it at 3200 K for 4.5 ps, cooled it to 1400 K in 9 ps and then to 100 K, and relaxed it. r²SCAN in VASP at 420 eV (PAW, Γ point, dipole correction) then relaxed it for up to 12 steps, towards 0.12 eV/Å. Atoms tagged 0 stayed where the potentials put them, and those tagged 2 moved as one body. A threshold shift is the vacuum step of a blank, which is the same stack with a layer of HfO₂, less this stack's. The learned potential is poor for open 4f shells, so it melted Lu in place of Yb, and only the DFT relaxation tells the two apart. There Yb is trivalent, with its 4f electrons held in the core, so their levels are left out of the gap. Our DFT code has no PAW file of Eu, Gd or Yb with 4f in the core, so VASP calculated these cells. The undoped ones are our DFT code's. The blank's layer has as many cations as this one. What HSE06 adds to the blank is taken from a blank with eight. No cell was tested for whether bonds still join the silica to the hafnia.", "check_against_measurements": "At this dose the method failed its check. With La, Al and Y, mean shifts from the blank were 0.165 V off, where predicting no shift gives 0.166, though the three came out in the measured order. From the stack with no layer, which wasn't the check's zero, they were 0.05 V off. The measured values were interpolated or scaled from other doses, and the other elements and quantities are unchecked at this one. No measured shift was compared for Yb. No measured shift was compared for Zr.", "limits": "There is no silicon channel, gate metal or fixed charge, and the layer was put at the interface by hand. The potentials have no explicit long-range electrostatics. PET-MAD's energies favour large dipoles more than r²SCAN's do, so it probably exaggerates differences between layers. The slab's free faces can set its gap. The melt's height is fixed by an assumed volume for each oxide, which the added thickness mostly repeats.", "note": "This is one small glass. Its step scatters from glass to glass by 0.6 to 1.2 V, depending on the layer, so only the mean of many is a prediction. A state's shares are of its weight inside VASP's PAW spheres, and another division would give other shares.", "zero_of_the_shifts": "The blank only adds HfO₂ to HfO₂, which should shift nothing, yet its vacuum step lies 0.21 ± 0.05 V from that of the stack with no layer, for an unknown cause. So the zero of these shifts is unsure by about that much, and those from the blank were mostly more negative than the measured ones. This layer's mean shift is negative from the blank and positive from the stack with no layer, so the calculation doesn't show which way it moves a threshold.", "threshold_shift_of_all_cells_V": {"mean": -0.121, "standard_error": 0.069, "cells": 128, "mean_from_the_stack_with_no_layer": 0.092}, "r2SCAN": {"vacuum_step_hafnia_less_silica_eV": -1.018, "slab_gap_eV": 4.37, "highest_filled_state_shares": {"O": 0.91, "Si": 0.0, "Hf": 0.02, "Yb": 0.03, "Zr": 0.04}, "lowest_empty_state_shares": {"O": 0.14, "Si": 0.0, "Hf": 0.86, "Yb": 0.0, "Zr": 0.0}, "threshold_shift_V": -0.514, "largest_force_left_eV_per_angstrom": 0.077, "dopants": {"Yb": {"effective_coordination_number": 4.66, "oxygen_bond_angstrom": 2.16, "share_of_its_oxygens_on_Si": 0.44, "share_of_its_oxygens_on_Hf": 0.56}, "Zr": {"effective_coordination_number": 4.83, "oxygen_bond_angstrom": 2.042, "share_of_its_oxygens_on_Si": 0.27, "share_of_its_oxygens_on_Hf": 0.73}}, "Si_O_Si_bridges": 42, "oxygens_on_one_Si": 11, "O_O_bonds": 0}, "structure_from_the_learned_potentials": {"cell_angstrom": [10.5, 10.5, 28.0], "elements": "O O O O O O Si O Si Si Si O O O O O Si Si Si O O O O O O Si Si Si O O O Si O O O O Si O O O O Si O O O O Si Si O O Si Si O O Si O O O O O Si Si Si Si O O O Si O O O Si O O Hf O O Hf Hf Hf O O O Hf O O O O Hf O O O Hf O O Hf O O O O Hf O Hf O O Hf O O O O O O Hf Hf Hf O Hf Hf O O O Hf Hf O Hf O O O Hf O Hf O O O O O O O O Hf Hf O O Hf O O O O O O O Yb Yb Zr Zr", "tags": "01000110010010111010110110011101111010000110111101110000110000011010101022221112112112212212212122211122122221112211111112221112121121212122221111111111111", "positions_angstrom": [[2.609, 7.785, 8.326], [8.136, 6.286, 14.715], [5.663, 5.964, 8.543], [4.306, 8.141, 6.378], [8.296, 1.01, 6.215], [7.683, 8.82, 14.49], [10.022, 1.053, 12.54], [8.242, 5.737, 7.538], [5.286, 4.387, 8.477], [9.842, 3.754, 11.691], [10.488, 8.053, 6.492], [6.395, 3.799, 7.468], [3.525, 3.929, 11.623], [2.153, 3.563, 5.758], [5.482, 3.848, 9.966], [1.244, 9.65, 9.614], [2.023, 4.671, 11.571], [8.825, 5.439, 6.052], [1.156, 8.077, 9.236], [3.838, 4.085, 7.815], [4.438, 1.538, 9.917], [1.99, 6.122, 12.237], [0.274, 1.742, 6.048], [9.231, 2.528, 12.537], [6.431, 0.157, 13.066], [6.728, 1.001, 6.545], [0.624, 3.317, 6.292], [5.509, 9.831, 12.03], [8.005, 6.864, 9.787], [9.985, 0.537, 10.966], [6.477, 1.127, 8.173], [5.493, 0.406, 9.272], [8.726, 7.535, 12.324], [6.164, 10.282, 10.58], [5.319, 2.661, 12.362], [6.797, 8.0, 7.562], [0.821, 3.298, 9.347], [1.538, 8.068, 5.974], [9.853, 0.628, 8.243], [2.889, 5.972, 6.303], [6.051, 10.086, 6.121], [1.644, 6.8, 13.724], [1.373, 1.776, 9.494], [4.785, 4.361, 5.398], [3.956, 10.156, 12.204], [1.739, 4.497, 9.988], [4.689, 2.803, 10.882], [0.324, 0.501, 9.585], [9.567, 6.902, 5.754], [9.918, 3.297, 10.134], [7.607, 10.413, 14.113], [9.202, 6.787, 10.945], [9.976, 4.324, 5.723], [4.895, 9.647, 8.443], [7.15, 6.618, 8.356], [6.222, 2.207, 5.561], [1.039, 8.332, 13.583], [0.242, 7.284, 10.449], [7.487, 4.775, 5.289], [0.604, 3.731, 7.847], [3.409, 4.463, 6.281], [5.507, 8.925, 7.124], [6.265, 3.812, 5.847], [4.629, 3.986, 13.112], [5.763, 8.246, 12.271], [0.049, 7.833, 8.144], [9.115, 0.063, 13.462], [2.859, 7.511, 6.743], [9.239, 5.24, 11.568], [9.984, 9.557, 6.143], [1.025, 1.06, 13.085], [9.77, 0.587, 6.636], [8.934, 3.597, 20.697], [1.941, 8.848, 20.704], [7.184, 10.261, 21.182], [3.684, 1.202, 22.711], [3.561, 9.262, 15.432], [5.573, 3.647, 18.4], [1.846, 3.639, 18.501], [5.436, 2.348, 22.285], [7.541, 2.49, 18.139], [0.066, 1.975, 15.665], [3.689, 8.893, 22.662], [3.645, 0.456, 16.766], [3.043, 6.634, 14.448], [1.937, 6.126, 20.894], [7.187, 6.452, 22.706], [5.751, 7.033, 15.268], [7.185, 5.011, 21.181], [1.936, 3.598, 20.7], [10.492, 2.472, 18.592], [5.439, 3.595, 20.698], [3.685, 10.26, 21.186], [8.971, 5.202, 17.067], [8.935, 8.846, 20.7], [0.327, 6.223, 17.057], [0.187, 6.452, 22.708], [5.434, 0.874, 20.896], [7.186, 1.203, 22.707], [5.5, 9.866, 17.016], [9.501, 7.803, 14.36], [9.681, 7.888, 16.371], [8.935, 2.349, 22.282], [3.687, 3.643, 22.656], [3.711, 4.373, 18.955], [1.938, 7.597, 22.286], [1.936, 0.875, 20.896], [0.185, 1.203, 22.709], [3.688, 6.45, 22.707], [5.952, 4.653, 16.772], [7.363, 7.63, 18.026], [1.514, 4.552, 16.734], [0.186, 10.262, 21.185], [3.686, 5.011, 21.18], [9.0, 8.801, 18.434], [7.2, 10.028, 19.059], [7.158, 6.165, 16.585], [3.877, 7.45, 16.012], [5.107, 1.831, 17.572], [1.745, 10.087, 17.075], [0.421, 6.184, 14.649], [5.437, 7.598, 22.282], [1.936, 2.348, 22.284], [0.185, 8.894, 22.66], [5.558, 8.678, 18.621], [3.664, 9.715, 18.945], [3.156, 1.225, 15.026], [8.936, 0.872, 20.894], [1.77, 8.761, 18.586], [5.434, 8.846, 20.697], [6.992, 0.777, 17.255], [0.082, 7.522, 18.694], [5.437, 6.123, 20.892], [8.927, 10.418, 17.215], [7.183, 8.894, 22.657], [0.195, 10.035, 19.098], [7.186, 3.645, 22.658], [7.177, 4.842, 19.119], [0.183, 3.645, 22.655], [0.186, 5.013, 21.182], [8.936, 7.598, 22.285], [8.937, 6.125, 20.894], [2.115, 7.311, 17.168], [8.941, 3.853, 18.596], [4.747, 7.127, 17.818], [0.872, 3.834, 12.344], [2.326, 2.063, 17.368], [7.313, 0.916, 15.33], [3.56, 3.874, 14.232], [5.632, 5.22, 13.017], [0.264, 4.96, 19.013], [2.522, 10.16, 13.671], [1.875, 2.933, 15.18], [6.61, 6.941, 13.445], [0.219, 0.977, 17.262]]}, "structure_after_r2SCAN": {"cell_angstrom": [10.5, 10.5, 28.0], "elements": "O O O O O O Si O Si Si Si O O O O O Si Si Si O O O O O O Si Si Si O O O Si O O O O Si O O O O Si O O O O Si Si O O Si Si O O Si O O O O O Si Si Si Si O O O Si O O O Si O O Hf O O Hf Hf Hf O O O Hf O O O O Hf O O O Hf O O Hf O O O O Hf O Hf O O Hf O O O O O O Hf Hf Hf O Hf Hf O O O Hf Hf O Hf O O O Hf O Hf O O O O O O O O Hf Hf O O Hf O O O O O O O Yb Yb Zr Zr", "tags": "01000110010010111010110110011101111010000110111101110000110000011010101022221112112112212212212122211122122221112211111112221112121121212122221111111111111", "positions_angstrom": [[2.609, 7.785, 8.326], [8.532, 6.296, 14.569], [5.663, 5.964, 8.543], [4.306, 8.141, 6.378], [8.296, 1.01, 6.215], [8.003, 8.799, 14.43], [10.307, 1.038, 12.482], [8.242, 5.737, 7.538], [5.286, 4.387, 8.477], [10.032, 3.756, 11.739], [10.488, 8.053, 6.492], [6.395, 3.799, 7.468], [3.706, 3.8, 11.71], [2.153, 3.563, 5.758], [5.523, 3.808, 9.936], [1.257, 9.612, 9.598], [2.263, 4.622, 11.508], [8.825, 5.439, 6.052], [1.187, 8.045, 9.216], [3.838, 4.085, 7.815], [4.522, 1.462, 9.987], [2.279, 6.124, 12.046], [0.274, 1.742, 6.048], [9.496, 2.499, 12.59], [6.829, 0.095, 12.898], [6.728, 1.001, 6.545], [0.624, 3.317, 6.292], [5.83, 9.761, 11.944], [8.054, 6.814, 9.779], [10.071, 0.575, 10.918], [6.477, 1.127, 8.173], [5.555, 0.367, 9.275], [8.928, 7.553, 12.229], [6.385, 10.208, 10.462], [5.624, 2.613, 12.317], [6.797, 8.0, 7.562], [0.969, 3.253, 9.312], [1.538, 8.068, 5.974], [9.853, 0.628, 8.243], [2.889, 5.972, 6.303], [6.051, 10.086, 6.121], [1.966, 6.816, 13.532], [1.471, 1.712, 9.37], [4.785, 4.361, 5.398], [4.29, 10.12, 12.143], [2.004, 4.357, 9.937], [4.84, 2.738, 10.909], [0.379, 0.484, 9.534], [9.567, 6.902, 5.754], [10.125, 3.306, 10.186], [7.954, 10.373, 14.002], [9.309, 6.723, 10.877], [9.976, 4.324, 5.723], [4.895, 9.647, 8.443], [7.15, 6.618, 8.356], [6.222, 2.207, 5.561], [1.351, 8.342, 13.392], [0.359, 7.158, 10.389], [7.487, 4.775, 5.289], [0.604, 3.731, 7.847], [3.409, 4.463, 6.281], [5.507, 8.925, 7.124], [6.265, 3.812, 5.847], [5.028, 3.953, 13.099], [6.047, 8.177, 12.176], [0.049, 7.833, 8.144], [9.506, -0.034, 13.425], [2.859, 7.511, 6.743], [9.335, 5.207, 11.583], [9.984, 9.557, 6.143], [1.363, 1.044, 12.841], [9.77, 0.587, 6.636], [9.376, 3.587, 20.401], [2.383, 8.838, 20.408], [7.626, 10.252, 20.887], [4.126, 1.192, 22.416], [3.995, 9.227, 15.25], [5.999, 3.629, 18.141], [2.278, 3.636, 18.247], [5.878, 2.339, 21.989], [7.952, 2.495, 17.932], [0.497, 1.933, 15.41], [4.131, 8.883, 22.367], [4.075, 0.44, 16.551], [3.389, 6.657, 14.207], [2.379, 6.116, 20.599], [7.629, 6.443, 22.411], [6.134, 6.944, 15.105], [7.628, 5.002, 20.885], [2.378, 3.588, 20.404], [10.913, 2.493, 18.313], [5.881, 3.585, 20.402], [4.127, 10.251, 20.89], [9.405, 5.198, 16.831], [9.378, 8.836, 20.405], [0.741, 6.213, 16.841], [0.629, 6.442, 22.413], [5.876, 0.865, 20.601], [7.628, 1.193, 22.411], [5.941, 9.881, 16.773], [9.834, 7.852, 14.217], [10.083, 7.914, 16.194], [9.377, 2.34, 21.986], [4.129, 3.634, 22.361], [4.143, 4.368, 18.678], [2.38, 7.587, 21.991], [2.378, 0.866, 20.6], [0.627, 1.194, 22.414], [4.13, 6.441, 22.412], [6.39, 4.588, 16.505], [7.775, 7.641, 17.786], [1.925, 4.546, 16.498], [0.628, 10.253, 20.889], [4.128, 5.002, 20.885], [9.429, 8.792, 18.16], [7.633, 10.024, 18.793], [7.569, 6.124, 16.411], [4.27, 7.402, 15.779], [5.521, 1.823, 17.344], [2.15, 10.061, 16.788], [0.766, 6.208, 14.479], [5.879, 7.588, 21.987], [2.378, 2.339, 21.989], [0.627, 8.884, 22.364], [5.994, 8.677, 18.344], [4.079, 9.738, 18.648], [3.524, 1.21, 14.826], [9.378, 0.863, 20.599], [2.195, 8.753, 18.31], [5.876, 8.836, 20.402], [7.406, 0.789, 17.056], [0.513, 7.525, 18.454], [5.879, 6.114, 20.596], [9.341, 10.428, 16.969], [7.626, 8.885, 22.361], [0.63, 10.028, 18.818], [7.628, 3.636, 22.363], [7.607, 4.87, 18.821], [0.625, 3.635, 22.36], [0.628, 5.003, 20.886], [9.379, 7.588, 21.99], [9.379, 6.115, 20.599], [2.521, 7.29, 16.922], [9.366, 3.844, 18.331], [5.133, 7.138, 17.596], [1.079, 3.903, 12.35], [2.743, 2.039, 17.158], [7.672, 0.961, 15.14], [4.09, 3.897, 14.329], [6.004, 5.172, 12.814], [0.697, 4.96, 18.746], [2.824, 10.142, 13.556], [2.289, 2.941, 15.006], [6.984, 6.876, 13.285], [0.641, 0.959, 17.028]]}, "run_times": ["melt and quench of 2 cells with the learned potential PET-MAD, 64 runs (155 atoms): 2,494 to 3,785 s each on 4 vCPUs (AMD EPYC, Intel Xeon).", "r²SCAN relaxation in VASP, 128 runs (155 atoms): 905 to 5,719 s each on 16 vCPUs (AMD EPYC, Intel Xeon).", "HSE06 single point in VASP, 4 runs (155 atoms): 1,157 to 1,692 s each on 16 vCPUs (AMD EPYC, Intel Xeon)."]}